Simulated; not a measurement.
{"formula": "LaRh3B2", "space_group": "P6/mmm", "property": "electron–phonon coupling and superconductivity", "method": {"name": "Harmonic phonons and their coupling to the electrons by linear response in r²SCAN, without spin–orbit coupling, and then the isotropic Eliashberg equations, with an assumed μ* of 0.13, the conventional value (arXiv:cond-mat/9604124), which we take at the phonons' root mean square energy", "program": "dft", "known_error": "In our tests on 39 superconductors it gave 0.3 to 5.5 times the measured transition temperature, and typically 1.3 times, on 20 its λ was typically 1.5 times the value inferred from experiment, and a few metals that hardly superconduct, or don't, got transitions of up to 12 K."}, "notes": ["The mesh of phonons stands for a supercell 13 Å wide. The electrons' smearing of 0.4 eV, with which the phonons were calculated, can hide a weak charge-density wave. For the sums over the Fermi surface, the phonons and their coupling were interpolated onto a much denser mesh.", "Our own script gets the gap at 0 K, which is Δ and not 2Δ, from the isotropic transition by Mitrović's fit, the coherence length from that gap, and the penetration depth from λ and the plasma energy, as means over directions for a crystal without defects."], "caution": "Some of these results are doubtful; see the notes after them.", "structure": {"cell": {"a": 5.496, "c": 3.128}, "sites": [["La", "1a", 0, 0, 0], ["Rh", "3g", 0.5, 0, 0.5], ["B", "2c", "1/3", "2/3", 0]], "relaxed_in": "r²SCAN", "starting_structure": "a measured one from the Crystallography Open Database"}, "values": {"electron_phonon_coupling_lambda": 0.83, "lambda_by_the_element_that_moves": {"La": 0.18, "Rh": 0.5, "B": 0.15}, "three_lowest_branches_share_of_lambda_percent": 47, "most_strongly_coupled_share_of_the_zone_that_gives_half_of_lambda_percent": 37, "superconducting_temperature_K": 6.1, "superconducting_temperature_at_other_mu_star_K": {"0.10": 7.8, "0.16": 4.7}, "superconducting_temperature_anisotropic_K": 7.4, "superconducting_temperature_by_mcmillans_formula_K": 6.9, "superconducting_temperature_by_allen_and_dynes_formula_K": 7.3, "superconducting_gap_meV": 0.97, "gap_spread_percent": 74, "london_penetration_depth_nm": 52, "coherence_length_nm": 63, "sommerfeld_coefficient_with_phonon_enhancement_mJ_per_K2_per_mol_of_formula_units": 13, "states_of_both_spins_at_fermi_level_per_eV_per_atom": 0.49, "plasma_energy_eV": 5.2, "root_mean_square_fermi_speed_1e6_m_per_s": 0.53, "coupling_weighted_logarithmic_mean_phonon_energy_meV": 15, "coupling_weighted_root_mean_square_phonon_energy_meV": 25, "lambda_times_mean_square_phonon_energy_meV2": 530, "phonon_energy_below_which_half_of_lambda_lies_meV": 12, "highest_phonon_energy_meV": 76}, "measured": ["The measured electron–phonon coupling is 0.43, by McMillan's formula with μ* = 0.10, from the critical temperature, on a polycrystal (Chaudhary et al., arXiv:2212.02899, 2022).", "The measured superconducting critical temperature is about 2.5 K, from the heat capacity, on a polycrystal (Chaudhary et al., arXiv:2212.02899, 2022).", "The measured Sommerfeld coefficient is 11.8 mJ/K² per mole of formula units, from the heat capacity, on a polycrystal (Chaudhary et al., arXiv:2212.02899, 2022).", "The coupling isn't measured directly. It is fitted to a tunnelling spectrum, or worked out from the critical temperature with an assumed Coulomb repulsion.", "A measured coefficient includes the enhancement of the electrons' mass by phonons and by spin fluctuations.", "Measured: Sommerfeld coefficient 1.97 mJ/(K² mol of atoms) (from the heat capacity, on a polycrystal).", "Measured: electron–phonon coupling constant 0.43 (hexagonal kagome-layered structure, by McMillan's formula, heat capacity with McMillan formula).", "Measured: superconducting temperature 2.82 K (CaCu5 type).", "Measured: superconducting temperature 2.7 K (CeCo3B2 type)."], "ground_state": {"method": "r²SCAN", "program": "dft", "energy_above_hull_meV_per_atom": 20, "magnetic_order": "none"}, "notes_on_the_results": {"notes": ["The anisotropic transition temperature is from equations that let the gap vary over the Fermi surface, and follow the density of states away from the Fermi level. At a quarter of that temperature, the middle 90% of the states at the Fermi level have gaps of 0.74 to 1.55 meV, a spread of 74% of their mean.", "With an eighth of the points on the mesh for the Fermi surface, λ comes out within 1%, and the transition within 0.1 K. The full mesh's density of states is within 3% of the converged one. The phonons' own mesh wasn't refined. At q = (0.5, 0, 0) and q = (0.5, 0, 0.5) in the reciprocal axes of the cell that is given, where a distortion would double the primitive cell, the phonons are merely interpolated, so an instability there could be missed."]}, "run_times": {"this_property": ["r²SCAN single point, 2 runs (6 atoms): 4 s (200 k-points) and 8 s (1,296 k-points) on 4 vCPUs (Intel Xeon 6975P-C).", "r²SCAN relaxation (6 atoms, 588 k-points, 5 steps): 11 s on 4 vCPUs (Intel Xeon 6975P-C).", "r²SCAN DFPT electron–phonon coupling with its ground state, Boltzmann resistivity and Eliashberg equations (6 atoms, 972 k-points, 36-point q-mesh, 18,432-point fine k- and q-mesh): 5.3 min on 60 vCPUs (Intel Xeon).", "Together these used 5.3 vCPU-hours."]}}